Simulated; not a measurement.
{"formula": "V4Ru5Si", "space_group": "P4/mmm", "property": "optical response and colour of a metal", "method": {"name": "r²SCAN", "program": "dft", "known_error": "In our tests on 21 metals, its reflectance near 633 nm missed the measured one by 4 percentage points in the median, but by 19 to 28 in copper, TiN and AuAl₂, and in an earlier test by 38 in VN."}, "notes": ["The spectrum is that of independent particles, without local fields or spin–orbit coupling. The free electrons' damping isn't calculated, but taken as 0.1 eV. The transitions between bands are smeared by 0.1 eV, and their lifetimes, which would smooth peaks and dips, are left out.", "A reflectance is a flat surface's at normal incidence, and the colour is that of its mirror reflection in daylight. They and ε are means over polarisations. The film is free-standing and has that mean ε, and the sunlight is AM1.5G. The sphere is far smaller than the wavelength, and a value for a range is a mean over photon energy. The dip is the lowest clear local minimum from 390 to 750 nm, and its place is only rough.", "These are the figures of the magnetic order that is given, and can change much with that order. The plasma energy and colour can be far off if the moments are false.", "The lowest plasmon is taken as the first energy at which ε₁ rises through zero with an ε₂ under 2, or under 5 if that zero is sharp. The strongest peak of energy loss can lie far higher. Over 8 eV ε₁ often grazes zero, so the plasmon can be many eV wide, and another zero could have counted. Its energy hasn't been tested against measurement.", "The remaining notes are on the crystal's structure and ground state.", "r²SCAN can give a metal moments that are too large, or that the real one lacks, and can choose the wrong order."], "caution": "The crystal's structure or ground state is in some doubt; see the notes after the results.", "structure": {"cell": {"a": 2.969, "c": 14.987}, "sites": [["V", "2g", 0, 0, 0.1006], ["V", "2g", 0, 0, 0.3024], ["Ru", "1c", 0.5, 0.5, 0], ["Ru", "2h", 0.5, 0.5, 0.2], ["Ru", "2h", 0.5, 0.5, 0.4063], ["Si", "1b", 0, 0, 0.5]], "relaxed_in": "r²SCAN", "starting_structure": "a calculated one from the Alexandria database"}, "values": {"unscreened_plasma_energy_of_free_electrons_eV": 4.25, "least_unscreened_plasma_energy_over_polarisations_eV": 2.53, "polarisation_of_plasmon_and_onset": "across c", "lowest_plasmon_eV": 16.92, "interband_onset_eV": null, "reflectance_percent": {"450 nm": 61, "550 nm": 58, "633 nm": 57, "650 nm": 57}, "permittivity_at_633_nm": {"ε1": 12, "ε2": 32}, "dip_in_reflectance": {"wavelength_nm": 730, "reflectance_percent": 56}, "interband_ε2": {"0.5 eV": 86, "0.75 eV": 46, "1 eV": 33, "1.25 eV": 28, "1.5 eV": 29, "2 eV": 32, "3 eV": 31, "5 eV": 12}, "colour_CIELAB": {"L*": 81, "a*": 1, "b*": -3, "C*": 3}, "sunlight_absorbed_by_an_opaque_piece_percent": 39, "daylight_through_a_10_nm_film_percent": 12, "width_of_hyperbolic_range_eV": 0.0, "absorption_of_a_small_sphere_in_water_um2_per_um3": {"400 to 700 nm": 7.2, "700 to 1350 nm": 4.0}, "mean_interband_ε2_from_800_to_2500_nm": 39}, "ground_state": {"method": "r²SCAN", "program": "dft", "energy_above_hull_meV_per_atom": 55, "magnetic_order": "ferromagnetic", "kind_of_order_is_decided_in_this_method": false}, "notes_on_the_results": {"notes": ["The free electrons' plasma energy is 4.25 eV (4.9 across c and 2.5 along c). The plasmon is given for light polarised across c, where the crystal conducts best. That polarisation's ε₁ first rises through zero at 1.21 eV, but with an ε₂ of 30 that is too damped to count as a plasmon. The lowest zero that is sharp, or has little loss, is the plasmon at 16.92 eV.", "Up to 8 eV, the mean ε₂ of the transitions between bands has a local peak of 35 at 2.7 eV. For light polarised across c, the ε₂ of the transitions between bands is already over 1 at 0.3 eV, the lowest energy that is looked at, so no onset is given. A clear window, in which it stays under 1 just above the plasmon, is looked for only where the plasmon lies under 5 eV.", "At 633 nm, depending on the polarisation, it reflects 56% across c and 59% along c, a contrast of 4 points by the unrounded values.", "The absorption of a small sphere of it in water has no strong, clear peak between 0.5 and 5 eV, but rises to 40 μm² per μm³ by 5 eV. The sphere's plasmon needs ε₁ near −3.5 and a small ε₂.", "From 0.92 eV to 1.20 eV, ε₁ is negative for one polarisation and positive for another, and that is the widest of several such stretches. But to count as hyperbolic it has to be larger in size than ε₂ in both, and no such range is 0.05 eV wide. Within that stretch it comes nearest at 1.04 eV, where ε is −7.0 + 34i across c and 6.8 + 32i along c.", "The remaining notes are on the crystal's structure and ground state.", "The magnetic order is undecided, since the lowest states are too close to rank with confidence."]}, "run_times": {"this_property": ["r²SCAN single point with independent-particle optics (10 atoms, 676 k-points, 338-point k-mesh for the optics, 160 bands, k·p interpolation between the k-points, spin-polarised): 3.3 min on 4 vCPUs (AMD EPYC)."]}}